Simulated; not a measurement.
{"formula": "Pd0.746Ag0.254", "space_group": "Fm-3m", "property": "random alloy", "of": {"alloy": "Pd1-xAgx", "x": 0.254}, "method": {"name": "r²SCAN on a special quasirandom cell of 63 atoms, at 0 K and without the entropy of mixing", "program": "The DFT code, and icet 4.0 for the arrangement", "known_error": "In our tests on eight alloys of two metals, the mixing energy missed the measured or fitted one by 17 meV per atom on average, and by 48 in Cu–Au."}, "notes": ["The cell's spins were started in the ferromagnetic order that was found for Pd. No other start was tried, so a lower state may exist, and a real alloy's spins may be disordered. The mixing energy is taken from each end member's own lowest state, which for Ag has no moments.", "In our tests on metals, r²SCAN made strong magnets' moments 14% too large on average, and gave moments to many that have no magnetic order, which can also shift a mixing energy.", "The distances are means over each shared site's 12 nearest atoms.", "The formation energy is relative to fcc Pd (ferromagnetic in r²SCAN, unlike the real metal; the moments lower it by about 10 meV per atom) and fcc Ag.", "Our list of phases has no other structure of this formula, so none was compared."], "values": {"mixing_energy_meV_per_atom": -25.1, "interaction_parameter_eV_per_shared_site": -0.133, "formation_energy_eV_per_atom": -0.025, "net_spin_moment_μB_per_atom": 0.18, "mean_sizes_of_spin_moments_in_atomic_spheres_μB": {"Pd": 0.26}, "density_g_per_cm3": 11.45, "volume_Å3_per_atom": 15.48, "volume_above_vegards_law_percent": -0.4, "mean_nearest_neighbour_distances_Å": {"Pd–Pd": 2.79, "Pd–Ag": 2.81, "Ag–Ag": 2.81}}, "structure": {"cell": {"a": 3.956}, "sites": [[{"Pd": 0.746, "Ag": 0.254}, "4a", 0, 0, 0]], "relaxed_in": "r²SCAN", "starting_structure": "one between the relaxed Pd and Ag, both begun in the structure of Pd, which is a measured one from the Crystallography Open Database"}, "ground_state": {"method": "r²SCAN", "program": "dft", "energy_above_hull_meV_per_atom": 14}, "notes_on_the_results": {"notes": ["Among measured and predicted phases the hull is of PdAg (R-3m) and Pd in its lowest form, and lies 39 meV per atom below the end members in this structure, from which the mixing energy is taken.", "The mixing energy takes the end members on their usual meshes, and would be −24.4 meV per atom with them on the cell's own k-points. In our tests on small cells of metals, the k-points left errors of up to 4 meV per atom in the mixing energy.", "The structure is the supercell's average, in Pd's symmetry, and the atoms lie up to 0.07 Å from its sites. A learned potential took the relaxation's first steps, and DFT finished it."]}, "run_times": {"this_property": ["r²SCAN single point, 14 runs: from 1 s (1 atom, 15×15×15 k-mesh, light settings) to 3.4 min (1 atom, 7,560 k-points, spin-polarised) on 4 vCPUs, summing to 5.3 min.", "r²SCAN single point (63 atoms, 120 k-points, spin-polarised): 76 min on 32 vCPUs (AMD EPYC).", "r²SCAN relaxation, 5 runs (1 atom): from 3 s (17×17×17 k-mesh, 4 steps) to 19 s (24×24×24 k-mesh, spin-polarised, 4 steps) on 4 vCPUs, summing to 45 s.", "r²SCAN relaxation (63 atoms, 48 k-points, spin-polarised, 4 steps): 1.9 h on 16 vCPUs (AMD EPYC).", "r²SCAN single point with band energies, 2 runs (1 atom): 2 s (14×14×14 k-mesh, bands at 376 k-points) and 10 s (24×24×24 k-mesh, bands at 413 k-points, spin-polarised) on 4 vCPUs (Intel Xeon).", "The learned potential PET-MAD, first guess at the structure, which DFT may not use (1 atom): 12 s on 4 vCPUs (Intel Xeon).", "The learned potential PET-OMat, relaxations of the shaken end members, with the choice of their supercell (63 atoms): 37 s on 4 vCPUs (Intel Xeon).", "icet and the learned potential PET-OMat, search for a special quasirandom structure, and its relaxation to start DFT from (63 atoms): 24 s on 4 vCPUs (Intel Xeon).", "Together these used 71 vCPU-hours.", "Its runs, timed or not, include those on its pure end members."]}}